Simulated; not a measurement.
{"formula": "La7VO7Se5", "space_group": "Cmcm", "property": "Bader charges", "method": {"name": "r²SCAN, with Bader's analysis of the density", "program": "our DFT code", "known_error": "In our tests on over 100 crystals, our DFT code's and VASP's mean charges of an element differed by 0.01 e in the median, and by about 0.3 e at most, in perchlorates, where our DFT code's match a calculation with all the electrons."}, "notes": ["Sites are numbered by element in the order of the structure's list, and are given only where an element's atoms differ by 0.05 e or more.", "A Bader charge is not an oxidation state: in a salt it's usually smaller, and in an alloy it also counts how the atoms share the space.", "Our own script averages the atoms' charges, and gives any maximum of the density on a bond between two like atoms of a non-metal or metalloid to those atoms.", "The remaining notes are on the crystal's structure and ground state.", "r²SCAN can choose the wrong magnetic order, or give one to a crystal that really has none."], "caution": "The crystal's structure or ground state is in some doubt; see the notes after the results.", "values": {"mean_charges_e": {"La": 2.03, "V": 1.63, "O": -1.35, "Se": -1.29}, "charges_of_unlike_sites_e": {"Se1": -1.34, "Se2": -1.33, "Se3": -1.22}, "mean_basin_volumes_Å3": {"La": 20.1, "V": 10.2, "O": 13.9, "Se": 33.9}}, "structure": {"cell": {"a": 3.998, "b": 12.922, "c": 32.334}, "sites": [["La", "4c", 0, 0.0589, 0.25], ["La", "8f", 0, 0.0369, 0.114], ["La", "8f", 0, 0.3234, 0.0629], ["La", "8f", 0, 0.3677, 0.187], ["V", "4a", 0, 0, 0], ["O", "4c", 0, 0.4672, 0.25], ["O", "8f", 0, 0.0231, 0.6831], ["O", "8f", 0, 0.0802, 0.5514], ["O", "8f", 0, 0.4423, 0.1174], ["Se", "4c", 0, 0.7485, 0.25], ["Se", "8f", 0, 0.2741, 0.6318], ["Se", "8f", 0, 0.38, 0.5297]], "relaxed_in": "r²SCAN", "starting_structure": "a calculated one from the Open Quantum Materials Database"}, "ground_state": {"method": "r²SCAN", "program": "our DFT code", "energy_above_hull_meV_per_atom": 0, "magnetic_order": "ferromagnetic", "kind_of_order_is_decided_in_this_method": false}, "notes_on_the_results": {"notes": ["The remaining notes are on the crystal's structure and ground state.", "The magnetic order is undecided, since the lowest states are too close to rank with confidence.", "A distortion to a lower symmetry shifts atoms by up to 0.04 Å, which is averaged out in the structure that is given.", "Without a U, the gap in r²SCAN of a compound with moments on an open d shell can be several times too narrow."]}, "run_times": {"this_property": ["Our DFT code, r²SCAN single point with Bader charges (80 atoms, 60 k-points, spin-polarised): 20 min on 32 vCPUs (AMD EPYC)."]}}